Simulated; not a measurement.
{"formula": "Ca3IrCu", "space_group": "Pmmn", "property": "relaxed structure and formation energy", "method": {"name": "r²SCAN", "program": "our DFT code", "known_error": "On alloys and other crystals with few anions or none in our tests, it missed measured formation enthalpies by 0.05 eV per atom and volumes by 1.5% on average. Its competing phases and elements may have used any of our builds. Put on one zero, their energies agreed within 0.13 meV per atom in nine of ten, but about one magnetic run in fifty ended in another state."}, "notes": ["A learned potential took the relaxation's first steps, and DFT finished it. No distortion of lower symmetry was looked for, except any that an order of spins or orbitals brings, so the crystal may be unstable against one.", "The values with spin–orbit coupling rest on a further run, with no atom moved. All the others leave it out. In our tests on six compounds, our DFT code and VASP differed by 0.01 eV per atom on average in the coupling's effect on the formation energy.", "The hull is built from a list of measured and predicted phases of these elements, in the same method. Most of those were relaxed by a learned potential and then loosely by DFT, which in a few left the potential's cell as it was.", "In our tests the cohesive energies of 22 transition metals missed by 0.4 eV per atom on average, and a compound carries its elements' errors in proportion.", "The states at the Fermi level are averaged over about 0.1 eV.", "A label such as Ca1 counts that element's sites, in the structure's order.", "The formation energy is relative to fcc Ca, fcc Ir and fcc Cu.", "Our list of phases has no other structure of this formula, so none was compared."], "values": {"formation_energy_eV_per_atom": -0.24, "energy_above_hull_meV_per_atom": 48, "cohesive_energy_eV_per_atom": 3.69, "band_gap_eV": 0.0, "states_at_fermi_level_per_eV_per_atom": 0.32, "unenhanced_sommerfeld_coefficient_mJ_per_K2_per_mol_of_atoms": 0.76, "density_g_per_cm3": 5.0, "volume_Å3_per_atom": 24.98, "magnetic_order": "none", "formation_energy_with_spin_orbit_eV_per_atom": -0.224, "band_gap_with_spin_orbit_eV": 0.0, "states_at_fermi_level_with_spin_orbit_per_eV_per_atom": 0.31, "dimensions_of_bonding": 3, "is_polar": false, "nearest_neighbours_Å": {"Ir–Cu": 2.44, "Ca–Ir": 2.92}, "neighbours": {"Ca1": "2 Ir at 2.92 Å, 2 Cu at 2.98 Å and 8 Ca (4 at 3.49, 2 at 3.55 and 2 at 3.81 Å)", "Ca2": "3 Ir (2 at 3.00 and 1 at 3.16 Å), 3 Cu (2 at 3.08 and 1 at 3.63 Å) and 7 Ca at 3.49 to 3.81 Å", "Ir": "1 Cu at 2.44 Å and 8 Ca (2 at 2.92, 4 at 3.00 and 2 at 3.16 Å)", "Cu": "1 Ir at 2.44 Å and 8 Ca (2 at 2.98, 4 at 3.08 and 2 at 3.63 Å)"}, "lowest_mixture_of_other_formulas": [{"formula": "Ca3Ir", "space_group": "Pnma", "share_of_atoms": 0.6, "formation_energy_eV_per_atom": -0.327, "structure_is_from": "Alexandria"}, {"formula": "Ca2IrCu3", "space_group": "R-3m", "share_of_atoms": 0.3, "formation_energy_eV_per_atom": -0.268, "structure_is_from": "Alexandria"}, {"formula": "CaCu", "space_group": "P2_1/m", "share_of_atoms": 0.1, "formation_energy_eV_per_atom": -0.108, "structure_is_from": "the Materials Project"}], "energy_above_that_mixture_meV_per_atom": 48}, "structure": {"origin_choice": 2, "cell": {"a": 4.318, "b": 8.95, "c": 6.464}, "sites": [["Ca", "2a", 0.25, 0.25, 0.2343], ["Ca", "4e", 0.25, 0.0533, 0.7112], ["Ir", "2b", 0.25, 0.75, 0.461], ["Cu", "2b", 0.25, 0.75, 0.0841]], "relaxed_in": "r²SCAN", "before_relaxation": {"source": "a calculated one from the Alexandria database", "space_group": "Pmmn", "origin_choice": 2, "cell": {"a": 4.324, "b": 9.005, "c": 6.562}, "sites": [["Ca", "2a", 0.25, 0.25, 0.2328], ["Ca", "4e", 0.25, 0.0539, 0.7088], ["Ir", "2b", 0.25, 0.75, 0.4653], ["Cu", "2b", 0.25, 0.75, 0.0864]]}}, "notes_on_the_results": {"notes": ["No lower state came from starting with parallel or opposed spins."]}, "run_times": {"relaxation_and_ground_state": ["The learned potential PET-MAD, first guess at the structure, which DFT may not use (10 atoms): 10 s on 4 vCPUs (AMD EPYC).", "Our DFT code, r²SCAN single point, 8 runs (10 atoms): from 11 s (144 k-points, light settings) to 41 s (120 k-points, spin-polarised, light settings) on 4 vCPUs (AMD EPYC), summing to 3.0 min.", "Our DFT code, r²SCAN single point, 4 runs (20 atoms, spin-polarised, light settings): from 12 s (60 k-points) to 30 s (72 k-points) on 16 vCPUs (AMD EPYC), summing to 76 s.", "Our DFT code, r²SCAN relaxation (10 atoms, 144 k-points, 6 steps): 13 s on 16 vCPUs (AMD EPYC).", "Our DFT code, r²SCAN single point with band energies (10 atoms, 200 k-points, bands at 180 k-points): 9 s on 16 vCPUs (AMD EPYC).", "Our DFT code, r²SCAN single point with density of states (10 atoms, 108 k-points, 864-point k-mesh for the density of states): 13 s on 16 vCPUs (AMD EPYC).", "Our DFT code, r²SCAN+SOC single point with density of states (10 atoms, 108 k-points, 864-point k-mesh for the density of states): 38 s on 16 vCPUs (AMD EPYC).", "Together these used 53 vCPU-minutes."]}}